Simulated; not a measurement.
{"formula": "CeNi4Al", "space_group": "Cmmm", "property": "orbital make-up of the electronic states", "method": {"name": "r²SCAN, with Löwdin's projections of the states", "program": "our DFT code", "known_error": "In our tests on 61 crystals, our DFT code and VASP agreed within 0.05 eV on a centre and 1 point on a share nine times in ten, but another choice of orbitals often changes a share by 10 to 60% of itself, and typically moves a centre by 0.1 eV, or by 0.3 for an early metal's d and 0.7 for a metal's p."}, "notes": ["Our DFT code projects the states on free atoms' orbitals, made orthogonal by Löwdin's method, and our own script averages over energy, so counts and shares are approximate.", "A shell's centre is the mean energy of the middle 80% of its filled states, over all its element's atoms, and its marks are the means around their 10% and 90% points. Its count includes its share of the bonds, so a formally empty shell has one too.", "Energies are from the Fermi level, and states are counted down to −12 eV, or −17 for Ce 5d and Al 3p. A shell may have gaps between its marks, so its centre is a mean and needn't be a level. Weight in a distant band can pull a mark far out, and the centre too.", "Densities of states are of both spins, and are converged to about 5%, except beside narrow peaks and in dips. Those at the Fermi level are averaged over about 0.1 eV, so beside a steep edge they take in its tail.", "The rest of the states lies in shells that aren't named, such as most elements' outer s, or in no orbital, as between the atoms. Most metals' empty p shells aren't projected on, so their neighbours' counts and shares take in part of that weight.", "The d shell of Ce is wide enough to take in part of the neighbours' states, so its weight in the filled states and at the Fermi level can be too high.", "These states are calculated without spin–orbit coupling, which would split Ce 4f.", "The remaining notes are on the crystal's structure and ground state.", "r²SCAN leaves the 4f electron of trivalent Ce at the Fermi level, which can make an insulator a metal. A partly filled 4f shell has several states in r²SCAN, and a calculation can end in one that is up to 0.1 eV per atom above the lowest."], "caution": "The crystal's structure or ground state is in some doubt; see the notes after the results.", "values": {"filled_shells": {"Ce 5d": {"electrons_per_atom": 2.8, "centre_eV": -2.9, "lower_mark_eV": -5.7, "upper_mark_eV": -0.6}, "Ce 4f": {"electrons_per_atom": 1.0, "centre_eV": -1.12, "lower_mark_eV": -3.0, "upper_mark_eV": -0.1}, "Ni 3d": {"electrons_per_atom": 8.8, "centre_eV": -2.09, "lower_mark_eV": -3.5, "upper_mark_eV": -0.9}, "Al 3p": {"electrons_per_atom": 2.4, "centre_eV": -3.38, "lower_mark_eV": -5.7, "upper_mark_eV": -0.9}}, "states_at_the_fermi_level_per_eV_per_atom": 1.0, "mean_states_per_eV_per_atom_in_ranges_from_the_fermi_level": {"−1.5 to 0 eV": 1.61, "−0.3 to 0 eV": 0.62, "0 to 0.3 eV": 1.25, "0 to 1.5 eV": 1.98}, "shares_at_the_fermi_level_percent": {"Ce 4f": 38, "Ni 3d": 33, "Ce 5d": 12, "Al 3p": 6, "the rest": 11}, "states_at_the_fermi_level_per_eV_per_atom_of_its_element": {"Ce 5d": 0.71, "Ce 4f": 2.3, "Ni 3d": 0.49, "Al 3p": 0.36}}, "structure": {"cell": {"a": 5.024, "b": 8.282, "c": 4.048}, "sites": [["Ce", "2a", 0, 0, 0], ["Ni", "4f", 0.25, 0.25, 0.5], ["Ni", "4i", 0, 0.3281, 0], ["Al", "2c", 0.5, 0, 0.5]], "relaxed_in": "r²SCAN", "starting_structure": "a calculated one from the Materials Project"}, "ground_state": {"method": "r²SCAN", "program": "our DFT code", "energy_above_hull_meV_per_atom": 0, "magnetic_order": "ferromagnetic", "kind_of_order_is_decided_in_this_method": false}, "notes_on_the_results": {"notes": ["Within 1.5 eV of the Fermi level the density of states, per eV and atom and averaged over about 0.1 eV, is highest (4.40) at +0.70 eV. It stays above half of that from +0.38 to +0.93 eV. Within 1.5 eV of the Fermi level it is lowest (0.45) at the upper end of that range.", "The remaining notes are on the crystal's structure and ground state.", "The magnetic order is undecided, since the lowest states are too close to rank with confidence. DFT often gives a metal weak moments that the real one lacks, so this one's may not be real."]}, "run_times": {"this_property": ["Our DFT code, r²SCAN single point with density of states (6 atoms, 576 k-points, 3,600-point k-mesh for the density of states, spin-polarised): 61 s on 16 vCPUs (Intel Xeon)."]}}